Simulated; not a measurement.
{"material": "Rh on Cd₂SeTe(110)", "family": "semiconductors under one contact", "design": {"semiconductor": "Cd2SeTe", "face": "(110)", "contact": "Rh"}, "name": "Rh on Cd₂SeTe(110)", "semiconductor": "Cd2SeTe", "semiconductor_face": "(110)", "contact": "Rh", "contact_structure": "fcc", "contact_space_group": "Fm-3m", "spin": "none, so any magnetic order is left out", "terminating_element": null, "segregated_element": null, "method": "Periodic cells of alternating semiconductor and contact, each with two interfaces and its own orientation of the contact, which takes the strain. The learned potential PET-MAD chose each cell's endings and arrangement. Our DFT code then relaxed all but the semiconductor's middle in r²SCAN (PAW, 480 eV). A barrier joins r²SCAN's Fermi level to the bulk's HSE06 band edges through the electrostatic potential in that middle, with spin–orbit coupling in the valence edge. It and the interface energy are means of the cell's two interfaces. The interface energy is against the bulk semiconductor and the strained contact, whose strain energy is the learned potential's, at the chemical potentials given, which are in the middle of any range that is left free, and against the pure element for any added atoms. That with no reservoir has each cell at the potentials that favour it least, of those that the two crystals allow with the difference between the two mixed elements held as given. A relaxation has settled once its forces are under 0.12 eV/Å and the next step promises under 0.03 eV, or once they are under 0.35 eV/Å and two steps have gained under 0.03 eV.", "check_against_measurements": {"summary": "The calculated electron barriers were compared with 84 published values, for cleanly laid metals and a few silicides on 16 semiconductors, and their difference between two semiconductors under one contact was 0.42 eV off (root mean square), or 0.38 eV without two partly finished cases. Diamond, SiC, GaN and ZnO were then set aside, as their barriers had been 0.6 to 1.2 eV off in separate checks of changing the contact, and on the other eleven it was 0.30 eV off, against 0.58 eV for predicting none, with barriers that were 0.16 eV too low on average, and nearly 0.4 eV on ZnS, ZnTe and CdTe. The difference between two contacts on one III–V crystal was worse than predicting none, and so was that between two nitrides or other such compounds on Si or Ge. On Ge, counting a later comparison, six of the seven contacts that were calculated under 0.35 eV measure 0.49 to 0.60. The ordered alloys, InAs, GaSb, AlSb, AlP, BP, BAs, BeTe, CdSe, the polar faces of CdS, compound contacts on any of these but Si and Ge, hole barriers, interface energies and the effect of changing the face are unchecked.", "properties": {"electron barrier": {"bar": "missed, with an error in a change of 0.42 eV, against a bar of 0.40 and 1.50 for predicting no change, once two partly finished cases are counted", "least_change_taken_as_resolved": "0.45 eV"}}, "failed": {"a barrier's change between two contacts on one III–V crystal": "an error in a change of 0.22 eV, against a bar of 0.40 and 0.17 for predicting no change", "a barrier's change between two nitrides or other such compounds on Si or Ge": "an error in a change of 0.36 eV, against a bar of 0.40 and 0.26 for predicting no change"}}, "notes": ["every interface is clean and at 0 K; the search lets the outer 3 to 4 Å of each crystal mix, which for a reactive metal can take up most or all of the contact, as that may be only 11 Å thick", "the search is short and can miss the lowest arrangement, and the barriers have no image lowering or band bending", "the k-mesh is shifted to leave out the zone's centre, so states at a band's very edge aren't sampled; a negative barrier means that the Fermi level lies in the band, and its size is rough", "VASP supplied the band edges' small steps from the k-mesh to the true extrema, and the spin–orbit shift", "the two mixed elements' chemical potentials differ as the energies of formation of CdSe and CdTe do, or as nearly as the contact allows", "Cd₂SeTe is an ordered crystal, which stands for the alloy with equal parts", "a parent compound's calculated gap is 0.2 to 0.4 eV too narrow, so this crystal's is probably narrower than the real alloy's"], "caution": "Some of these results are doubtful; see the notes after them.", "electron_barrier_eV": -0.15, "hole_barrier_eV": 1.25, "hse06_band_gap_eV": 1.1, "interface_energy_J_per_m2": 0.92, "interface_energy_with_no_reservoir_J_per_m2": 1.02, "values_are": "means over the cells", "cells_without_a_result": 0, "barrier_standard_error_eV": 0.14, "barrier_standard_error_is": "from these cells' scatter", "chemical_potentials_against_the_elements_eV": {"Cd": -0.55, "Se": -0.95, "Te": -0.55, "Rh": 0.0}, "cells": [{"contact_face": "(110)", "contact_strains_percent": [2.6, 1.9], "area_angstrom2": 85.4, "formula": "Cd39Rh81Se19Te22", "electron_barrier_eV": 0.13, "hole_barrier_eV": 0.97, "interface_energy_J_per_m2": 0.89, "rough_electron_barriers_at_the_semiconductors_upper_and_lower_faces_from_the_field_in_its_middle_eV": [0.03, 0.23], "k_mesh": [4, 2, 1], "largest_force_eV_per_angstrom": 0.067, "relaxation_settled": true, "thickest_mixed_layer_angstrom": 0.1, "contact_atoms": 81, "contact_atoms_over_3.6_angstrom_from_the_semiconductors": 50, "structure_from_the_learned_potential": {"lattice_angstrom": [[4.501, 6.324, 0.0], [-9.002, 6.324, 0.0], [-0.168, 1.436, 42.253]], "species": ["Rh", "Rh", "Rh", "Rh", "Rh", "Rh", "Rh", "Rh", "Rh", "Rh", "Rh", "Rh", "Rh", "Rh", "Rh", "Rh", "Rh", "Rh", "Rh", "Rh", "Rh", "Rh", "Rh", "Rh", "Se", "Te", "Te", "Te", "Cd", "Cd", "Cd", "Cd", "Cd", "Se", "Se", "Se", "Cd", "Te", "Te", "Te", "Cd", "Cd", "Cd", "Se", "Cd", "Se", "Cd", "Se", "Cd", "Cd", "Te", "Cd", "Te", "Cd", "Te", "Se", "Cd", "Se", "Cd", "Se", "Cd", "Cd", "Te", "Cd", "Te", "Cd", "Te", "Se", "Cd", "Se", "Cd", "Se", "Cd", "Cd", "Te", "Cd", "Te", "Cd", "Te", "Se", "Cd", "Se", "Cd", "Se", "Cd", "Cd", "Cd", "Te", "Te", "Cd", "Te", "Cd", "Se", "Cd", "Se", "Se", "Cd", "Te", "Cd", "Cd", "Cd", "Te", "Te", "Rh", "Te", "Rh", "Rh", "Rh", "Rh", "Rh", "Rh", "Rh", "Rh", "Rh", "Rh", "Rh", "Rh", "Rh", "Rh", "Rh", "Rh", "Rh", "Rh", "Rh", "Rh", "Rh", "Rh", "Rh", "Rh", "Rh", "Rh", "Rh", "Rh", "Rh", "Rh", "Rh", "Rh", "Rh", "Rh", "Rh", "Rh", "Rh", "Rh", "Rh", "Rh", "Rh", "Rh", "Rh", "Rh", "Rh", "Rh", "Rh", "Rh", "Rh", "Rh", "Rh", "Rh", "Rh", "Rh", "Rh", "Rh"], "cartesian_positions_angstrom": [[-4.127, 11.825, -17.76], [0.384, 3.914, -17.74], [2.622, 7.062, -17.717], [-6.388, 8.65, -17.696], [-1.87, 5.491, -17.688], [-1.859, 10.243, -17.669], [0.384, 8.646, -17.679], [-4.124, 7.069, -17.662], [-4.153, 9.465, -16.48], [-1.874, 3.121, -16.449], [-1.832, 7.842, -16.406], [0.383, 1.522, -16.41], [0.414, 6.245, -16.393], [-6.344, 6.286, -16.371], [-4.125, 4.706, -16.373], [2.592, 4.71, -16.376], [0.388, 3.831, -15.104], [-4.138, 11.806, -15.137], [2.675, 7.06, -15.065], [-1.831, 5.473, -15.001], [-1.932, 10.174, -14.935], [0.414, 8.628, -14.977], [-4.063, 7.2, -14.943], [-6.432, 8.711, -14.949], [-4.361, 9.589, -14.049], [-1.68, 2.962, -13.746], [-6.667, 6.447, -13.699], [-1.738, 7.799, -13.632], [-4.143, 4.791, -13.565], [0.675, 6.041, -13.517], [3.635, 6.086, -12.767], [1.779, 3.169, -12.397], [-2.325, 9.718, -11.148], [0.165, 4.922, -11.084], [-4.462, 4.63, -10.958], [-4.723, 10.812, -10.851], [-2.066, 3.512, -10.805], [-6.83, 8.012, -9.41], [-2.249, 7.857, -9.02], [-2.098, 1.543, -8.887], [-8.81, 6.16, -8.8], [0.091, 6.314, -8.781], [-4.642, 6.377, -8.885], [-4.529, 4.764, -6.745], [-2.242, 9.562, -6.763], [-4.521, 10.962, -6.659], [2.242, 3.09, -6.932], [0.044, 4.69, -6.694], [-2.262, 3.323, -6.704], [-4.501, 6.213, -4.5], [-2.25, 7.905, -4.5], [-4.501, 12.537, -4.5], [-6.751, 7.905, -4.5], [0.0, 6.213, -4.5], [2.25, 7.905, -4.5], [-4.501, 4.744, -2.25], [-2.25, 9.598, -2.25], [-4.501, 11.068, -2.25], [2.25, 3.273, -2.25], [0.0, 4.744, -2.25], [-2.25, 3.273, -2.25], [-4.501, 6.213, 0.0], [-2.25, 7.905, 0.0], [-4.501, 12.537, 0.0], [-6.751, 7.905, 0.0], [0.0, 6.213, 0.0], [2.25, 7.905, 0.0], [-4.501, 4.744, 2.25], [-2.25, 9.598, 2.25], [-4.501, 11.068, 2.25], [2.25, 3.273, 2.25], [0.0, 4.744, 2.25], [-2.25, 3.273, 2.25], [-4.501, 6.213, 4.5], [-2.25, 7.905, 4.5], [-4.501, 12.537, 4.5], [-6.751, 7.905, 4.5], [0.0, 6.213, 4.5], [2.25, 7.905, 4.5], [-4.555, 4.707, 6.747], [-2.254, 9.45, 6.861], [-4.436, 11.033, 6.704], [2.278, 3.292, 6.729], [-0.006, 4.752, 6.75], [-2.274, 3.324, 6.695], [-8.833, 6.342, 8.779], [-0.123, 6.355, 8.898], [2.286, 7.802, 8.825], [-6.575, 7.978, 9.035], [-4.447, 6.049, 9.062], [-2.388, 7.934, 9.267], [2.439, 3.75, 10.866], [-4.58, 4.132, 10.998], [-2.107, 3.182, 10.977], [-0.002, 4.785, 11.097], [-4.413, 11.577, 11.202], [-2.716, 9.53, 11.754], [-5.679, 6.661, 13.031], [-8.608, 6.608, 13.666], [-4.551, 3.903, 13.706], [0.211, 5.346, 13.706], [-1.998, 2.173, 13.83], [-2.096, 7.041, 13.888], [-4.197, 8.58, 13.899], [2.615, 3.719, 13.929], [0.233, 7.783, 15.142], [2.502, 6.144, 15.168], [0.198, 2.924, 15.19], [-2.087, 4.526, 15.196], [-6.562, 7.719, 15.247], [-4.323, 6.144, 15.254], [-2.078, 9.337, 15.314], [-4.241, 10.822, 15.362], [-6.546, 5.345, 16.586], [-2.016, 6.904, 16.583], [0.21, 5.349, 16.571], [0.25, 0.573, 16.583], [-4.329, 3.803, 16.59], [2.429, 3.781, 16.628], [-2.037, 2.182, 16.625], [-4.292, 8.499, 16.672], [0.214, 7.713, 17.865], [2.451, 6.142, 17.881], [0.217, 2.989, 17.886], [-2.026, 4.572, 17.882], [-4.288, 6.138, 17.909], [-6.536, 7.715, 17.914], [-2.035, 9.291, 17.921], [-4.292, 10.88, 17.94], [-4.284, 3.761, 19.228], [-2.043, 6.931, 19.246], [-6.532, 5.351, 19.241], [-4.293, 8.496, 19.263], [0.204, 0.615, 19.219], [2.459, 3.761, 19.26], [-2.044, 2.184, 19.229], [0.208, 5.35, 19.221], [-2.037, 9.296, 20.571], [-4.289, 6.135, 20.591], [-4.289, 10.879, 20.551], [-6.537, 7.716, 20.58], [2.456, 6.136, 20.557], [0.21, 2.978, 20.555], [0.205, 7.718, 20.554], [-2.042, 4.56, 20.544], [-4.287, 8.505, 21.922], [-6.538, 5.347, 21.898], [2.466, 3.764, 21.895], [0.211, 0.6, 21.864], [0.211, 5.352, 21.87], [-2.043, 2.183, 21.866], [-2.038, 6.928, 21.904], [-4.288, 3.762, 21.891], [-6.539, 7.719, 23.226], [-4.281, 10.874, 23.184], [0.209, 2.976, 23.21], [2.469, 6.131, 23.223], [-2.038, 4.548, 23.189], [0.207, 7.727, 23.215], [-4.292, 6.128, 23.242], [-2.043, 9.308, 23.228]]}, "structure_relaxed_in_r2scan": {"lattice_angstrom": [[4.501, 6.324, 0.0], [-9.002, 6.324, 0.0], [-0.164, 1.445, 42.244]], "species": ["Rh", "Rh", "Rh", "Rh", "Rh", "Rh", "Rh", "Rh", "Rh", "Rh", "Rh", "Rh", "Rh", "Rh", "Rh", "Rh", "Rh", "Rh", "Rh", "Rh", "Rh", "Rh", "Rh", "Rh", "Se", "Te", "Te", "Te", "Cd", "Cd", "Cd", "Cd", "Cd", "Se", "Se", "Se", "Cd", "Te", "Te", "Te", "Cd", "Cd", "Cd", "Se", "Cd", "Se", "Cd", "Se", "Cd", "Cd", "Te", "Cd", "Te", "Cd", "Te", "Se", "Cd", "Se", "Cd", "Se", "Cd", "Cd", "Te", "Cd", "Te", "Cd", "Te", "Se", "Cd", "Se", "Cd", "Se", "Cd", "Cd", "Te", "Cd", "Te", "Cd", "Te", "Se", "Cd", "Se", "Cd", "Se", "Cd", "Cd", "Cd", "Te", "Te", "Cd", "Te", "Cd", "Se", "Cd", "Se", "Se", "Cd", "Te", "Cd", "Cd", "Cd", "Te", "Te", "Rh", "Te", "Rh", "Rh", "Rh", "Rh", "Rh", "Rh", "Rh", "Rh", "Rh", "Rh", "Rh", "Rh", "Rh", "Rh", "Rh", "Rh", "Rh", "Rh", "Rh", "Rh", "Rh", "Rh", "Rh", "Rh", "Rh", "Rh", "Rh", "Rh", "Rh", "Rh", "Rh", "Rh", "Rh", "Rh", "Rh", "Rh", "Rh", "Rh", "Rh", "Rh", "Rh", "Rh", "Rh", "Rh", "Rh", "Rh", "Rh", "Rh", "Rh", "Rh", "Rh", "Rh", "Rh", "Rh", "Rh", "Rh"], "cartesian_positions_angstrom": [[-4.122, 11.815, -17.761], [0.367, 3.906, -17.742], [2.615, 7.053, -17.736], [-6.388, 8.641, -17.735], [-1.876, 5.483, -17.701], [-1.87, 10.229, -17.685], [0.392, 8.637, -17.708], [-4.12, 7.071, -17.685], [-4.152, 9.461, -16.456], [-1.872, 3.113, -16.436], [-1.832, 7.838, -16.39], [0.374, 1.515, -16.378], [0.406, 6.252, -16.368], [-6.358, 6.277, -16.415], [-4.13, 4.703, -16.359], [2.581, 4.707, -16.382], [0.394, 3.846, -15.079], [-4.165, 11.817, -15.127], [2.661, 7.038, -15.051], [-1.838, 5.464, -15.01], [-1.911, 10.203, -14.949], [0.411, 8.628, -14.994], [-4.104, 7.168, -14.938], [-6.447, 8.701, -15.015], [-4.401, 9.599, -14.044], [-1.692, 2.956, -13.766], [-6.635, 6.42, -13.763], [-1.758, 7.804, -13.679], [-4.132, 4.773, -13.553], [0.655, 6.065, -13.496], [3.631, 6.06, -12.751], [1.731, 3.199, -12.518], [-2.316, 9.749, -11.162], [0.194, 4.906, -11.045], [-4.443, 4.622, -10.934], [-4.696, 10.821, -10.805], [-2.039, 3.548, -10.812], [-6.806, 8.022, -9.37], [-2.236, 7.863, -9.029], [-2.097, 1.544, -8.91], [-8.791, 6.176, -8.785], [0.091, 6.302, -8.772], [-4.629, 6.377, -8.877], [-4.521, 4.761, -6.736], [-2.238, 9.567, -6.777], [-4.512, 10.968, -6.644], [2.254, 3.11, -6.926], [0.046, 4.69, -6.679], [-2.26, 3.32, -6.726], [-4.501, 6.213, -4.5], [-2.25, 7.905, -4.5], [-4.501, 12.537, -4.5], [-6.751, 7.905, -4.5], [0.0, 6.213, -4.5], [2.25, 7.905, -4.5], [-4.501, 4.744, -2.25], [-2.25, 9.598, -2.25], [-4.501, 11.068, -2.25], [2.25, 3.273, -2.25], [0.0, 4.744, -2.25], [-2.25, 3.273, -2.25], [-4.501, 6.213, 0.0], [-2.25, 7.905, 0.0], [-4.501, 12.537, 0.0], [-6.751, 7.905, 0.0], [0.0, 6.213, 0.0], [2.25, 7.905, 0.0], [-4.501, 4.744, 2.25], [-2.25, 9.598, 2.25], [-4.501, 11.068, 2.25], [2.25, 3.273, 2.25], [0.0, 4.744, 2.25], [-2.25, 3.273, 2.25], [-4.501, 6.213, 4.5], [-2.25, 7.905, 4.5], [-4.501, 12.537, 4.5], [-6.751, 7.905, 4.5], [0.0, 6.213, 4.5], [2.25, 7.905, 4.5], [-4.56, 4.717, 6.745], [-2.246, 9.448, 6.875], [-4.433, 11.025, 6.684], [2.274, 3.294, 6.745], [-0.005, 4.755, 6.746], [-2.283, 3.333, 6.706], [-8.827, 6.334, 8.753], [-0.111, 6.355, 8.904], [2.299, 7.807, 8.826], [-6.574, 7.98, 9.043], [-4.445, 6.028, 9.095], [-2.386, 7.922, 9.262], [2.46, 3.747, 10.897], [-4.568, 4.072, 10.947], [-2.08, 3.182, 11.007], [0.022, 4.782, 11.089], [-4.41, 11.578, 11.158], [-2.751, 9.536, 11.788], [-5.702, 6.649, 13.0], [-8.606, 6.598, 13.657], [-4.571, 3.904, 13.685], [0.219, 5.358, 13.705], [-2.001, 2.185, 13.87], [-2.101, 7.026, 13.944], [-4.207, 8.556, 13.89], [2.607, 3.727, 13.977], [0.221, 7.79, 15.147], [2.516, 6.149, 15.169], [0.212, 2.92, 15.183], [-2.102, 4.541, 15.187], [-6.553, 7.691, 15.246], [-4.361, 6.136, 15.253], [-2.091, 9.353, 15.303], [-4.223, 10.814, 15.349], [-6.542, 5.36, 16.581], [-2.009, 6.914, 16.599], [0.209, 5.347, 16.549], [0.237, 0.576, 16.566], [-4.328, 3.79, 16.574], [2.437, 3.79, 16.628], [-2.031, 2.185, 16.616], [-4.291, 8.497, 16.638], [0.21, 7.715, 17.896], [2.453, 6.146, 17.9], [0.215, 2.986, 17.902], [-2.034, 4.567, 17.892], [-4.289, 6.134, 17.921], [-6.539, 7.713, 17.925], [-2.033, 9.307, 17.923], [-4.294, 10.89, 17.947], [-4.285, 3.763, 19.233], [-2.041, 6.927, 19.252], [-6.533, 5.35, 19.253], [-4.296, 8.498, 19.263], [0.202, 0.613, 19.228], [2.452, 3.767, 19.248], [-2.047, 2.183, 19.224], [0.216, 5.35, 19.236], [-2.046, 9.3, 20.562], [-4.287, 6.138, 20.578], [-4.276, 10.877, 20.55], [-6.534, 7.717, 20.564], [2.461, 6.136, 20.565], [0.213, 2.978, 20.558], [0.199, 7.722, 20.553], [-2.04, 4.565, 20.541], [-4.285, 8.51, 21.912], [-6.543, 5.349, 21.891], [2.459, 3.766, 21.878], [0.203, 0.61, 21.866], [0.211, 5.351, 21.877], [-2.045, 2.189, 21.855], [-2.031, 6.924, 21.898], [-4.289, 3.762, 21.882], [-6.545, 7.722, 23.188], [-4.286, 10.877, 23.184], [0.207, 2.975, 23.201], [2.466, 6.132, 23.204], [-2.044, 4.553, 23.188], [0.211, 7.725, 23.195], [-4.297, 6.136, 23.221], [-2.041, 9.303, 23.211]]}}, {"contact_face": "(100)", "contact_strains_percent": [2.2, -3.5], "area_angstrom2": 85.4, "formula": "Cd39Rh82Se18Te22", "electron_barrier_eV": -0.26, "hole_barrier_eV": 1.36, "interface_energy_J_per_m2": 0.93, "rough_electron_barriers_at_the_semiconductors_upper_and_lower_faces_from_the_field_in_its_middle_eV": [-0.45, -0.06], "k_mesh": [4, 2, 1], "largest_force_eV_per_angstrom": 0.069, "relaxation_settled": true, "thickest_mixed_layer_angstrom": 0.0, "contact_atoms": 82, "contact_atoms_over_3.6_angstrom_from_the_semiconductors": 53, "structure_from_the_learned_potential": {"lattice_angstrom": [[4.501, 6.324, 0.0], [-9.002, 6.324, 0.0], [-0.946, 3.691, 42.763]], "species": ["Rh", "Rh", "Rh", "Rh", "Rh", "Rh", "Rh", "Rh", "Rh", "Rh", "Rh", "Rh", "Rh", "Rh", "Rh", "Rh", "Rh", "Rh", "Rh", "Rh", "Rh", "Rh", "Cd", "Te", "Te", "Te", "Cd", "Cd", "Se", "Cd", "Se", "Cd", "Cd", "Se", "Te", "Cd", "Te", "Te", "Cd", "Cd", "Se", "Cd", "Se", "Cd", "Se", "Cd", "Cd", "Te", "Cd", "Te", "Cd", "Te", "Se", "Cd", "Se", "Cd", "Se", "Cd", "Cd", "Te", "Cd", "Te", "Cd", "Te", "Se", "Cd", "Se", "Cd", "Se", "Cd", "Cd", "Te", "Cd", "Te", "Cd", "Te", "Se", "Cd", "Se", "Cd", "Se", "Cd", "Cd", "Cd", "Cd", "Te", "Te", "Te", "Cd", "Cd", "Se", "Se", "Se", "Cd", "Cd", "Cd", "Cd", "Te", "Te", "Te", "Te", "Rh", "Rh", "Rh", "Rh", "Rh", "Rh", "Rh", "Rh", "Rh", "Rh", "Rh", "Rh", "Rh", "Rh", "Rh", "Rh", "Rh", "Rh", "Rh", "Rh", "Rh", "Rh", "Rh", "Rh", "Rh", "Rh", "Rh", "Rh", "Rh", "Rh", "Rh", "Rh", "Rh", "Rh", "Rh", "Rh", "Rh", "Rh", "Rh", "Rh", "Rh", "Rh", "Rh", "Rh", "Rh", "Rh", "Rh", "Rh", "Rh", "Rh", "Rh", "Rh", "Rh", "Rh", "Rh", "Rh", "Rh", "Rh", "Rh", "Rh"], "cartesian_positions_angstrom": [[1.086, 7.026, -17.503], [-1.161, 3.84, -17.494], [-3.76, 3.304, -17.387], [-0.815, 1.239, -17.384], [-7.189, 8.107, -17.318], [-6.789, 5.433, -17.306], [-1.876, 9.074, -17.309], [-4.119, 5.934, -17.292], [-1.473, 6.431, -17.298], [-4.542, 8.594, -17.28], [1.398, 4.436, -17.293], [-4.972, 11.263, -17.278], [-3.439, 10.166, -15.471], [-5.241, 4.357, -15.477], [-2.549, 4.674, -15.489], [-8.332, 6.505, -15.474], [-5.639, 7.019, -15.448], [2.462, 6.229, -15.469], [-6.132, 9.75, -15.427], [-2.96, 7.426, -15.43], [0.069, 2.824, -15.431], [-0.08, 8.022, -15.406], [-0.028, 5.415, -14.683], [-2.266, 2.313, -14.271], [-1.846, 9.016, -13.742], [-7.217, 8.121, -13.688], [-5.016, 11.396, -13.474], [-4.074, 5.899, -13.441], [-0.01, 4.902, -11.539], [-2.144, 3.326, -11.419], [-4.382, 4.835, -11.065], [2.012, 3.305, -11.076], [-2.184, 9.797, -10.973], [-4.599, 10.927, -10.963], [-2.294, 1.63, -9.152], [0.036, 6.11, -9.152], [-2.15, 7.908, -8.959], [-6.793, 7.847, -8.964], [4.403, 6.267, -8.849], [-4.434, 6.323, -8.845], [-4.476, 4.732, -6.719], [-2.232, 9.614, -6.71], [-4.523, 11.028, -6.708], [2.202, 3.266, -6.732], [-0.014, 4.761, -6.812], [-2.232, 3.222, -6.794], [-4.501, 6.213, -4.5], [-2.25, 7.905, -4.5], [-4.501, 12.537, -4.5], [-6.751, 7.905, -4.5], [0.0, 6.213, -4.5], [2.25, 7.905, -4.5], [-4.501, 4.744, -2.25], [-2.25, 9.598, -2.25], [-4.501, 11.068, -2.25], [2.25, 3.273, -2.25], [0.0, 4.744, -2.25], [-2.25, 3.273, -2.25], [-4.501, 6.213, 0.0], [-2.25, 7.905, 0.0], [-4.501, 12.537, 0.0], [-6.751, 7.905, 0.0], [0.0, 6.213, 0.0], [2.25, 7.905, 0.0], [-4.501, 4.744, 2.25], [-2.25, 9.598, 2.25], [-4.501, 11.068, 2.25], [2.25, 3.273, 2.25], [0.0, 4.744, 2.25], [-2.25, 3.273, 2.25], [-4.501, 6.213, 4.5], [-2.25, 7.905, 4.5], [-4.501, 12.537, 4.5], [-6.751, 7.905, 4.5], [0.0, 6.213, 4.5], [2.25, 7.905, 4.5], [-4.524, 4.717, 6.764], [-2.26, 9.531, 6.779], [-4.496, 11.031, 6.721], [2.242, 3.266, 6.718], [0.003, 4.767, 6.775], [-2.249, 3.301, 6.704], [-4.494, 12.599, 8.836], [-0.034, 6.374, 8.9], [-4.445, 6.121, 9.017], [-6.686, 7.847, 8.971], [-2.223, 1.622, 8.987], [-2.334, 7.949, 9.155], [2.278, 3.612, 10.729], [-2.14, 3.331, 11.164], [0.036, 4.897, 11.175], [-4.56, 11.331, 11.19], [-4.534, 4.529, 11.232], [-2.432, 9.577, 11.482], [3.373, 5.969, 13.583], [0.572, 5.396, 13.742], [-4.354, 4.504, 13.844], [-1.441, 2.557, 13.979], [-2.013, 7.597, 13.993], [-7.119, 6.447, 13.996], [-5.129, 9.389, 14.021], [-3.96, 11.2, 15.693], [0.147, 1.219, 15.711], [1.98, 7.031, 15.766], [2.379, 4.376, 15.766], [-3.569, 8.572, 15.854], [-0.964, 9.145, 15.868], [-3.22, 5.97, 15.886], [-6.239, 8.042, 15.868], [-0.219, 3.877, 15.878], [-0.607, 6.496, 15.906], [-2.897, 3.358, 15.904], [-5.826, 5.414, 15.944], [3.516, 5.956, 17.68], [0.92, 5.443, 17.708], [-5.103, 9.672, 17.717], [-1.348, 2.249, 17.723], [-7.405, 6.49, 17.731], [0.528, 8.07, 17.748], [1.276, 2.814, 17.738], [-1.725, 4.912, 17.757], [-2.485, 10.187, 17.756], [-4.341, 4.383, 17.784], [-4.734, 7.011, 17.774], [-2.102, 7.553, 17.794], [-0.982, 9.128, 19.658], [-3.223, 5.972, 19.661], [-5.877, 5.448, 19.672], [-4.004, 11.243, 19.66], [-3.624, 8.611, 19.652], [-6.245, 8.075, 19.653], [0.141, 1.223, 19.636], [2.042, 7.011, 19.649], [2.395, 4.382, 19.653], [-0.223, 3.849, 19.644], [-2.839, 3.318, 19.681], [-0.587, 6.482, 19.68], [-2.502, 10.193, 21.568], [-4.745, 7.025, 21.569], [-7.381, 6.506, 21.578], [3.517, 5.962, 21.635], [-5.13, 9.66, 21.582], [1.267, 2.803, 21.613], [-1.332, 2.261, 21.593], [0.539, 8.06, 21.564], [0.913, 5.423, 21.576], [-1.716, 4.9, 21.571], [-4.36, 4.379, 21.574], [-2.104, 7.549, 21.578], [-3.976, 11.237, 23.553], [-6.25, 8.066, 23.517], [0.133, 1.22, 23.57], [2.011, 7.016, 23.55], [2.401, 4.379, 23.561], [-0.217, 3.858, 23.523], [-2.836, 3.313, 23.464], [-0.984, 9.124, 23.479], [-0.582, 6.481, 23.482], [-3.233, 5.965, 23.461], [-5.884, 5.446, 23.478], [-3.632, 8.614, 23.463]]}, "structure_relaxed_in_r2scan": {"lattice_angstrom": [[4.501, 6.324, 0.0], [-9.002, 6.324, 0.0], [-0.946, 3.687, 42.739]], "species": ["Rh", "Rh", "Rh", "Rh", "Rh", "Rh", "Rh", "Rh", "Rh", "Rh", "Rh", "Rh", "Rh", "Rh", "Rh", "Rh", "Rh", "Rh", "Rh", "Rh", "Rh", "Rh", "Cd", "Te", "Te", "Te", "Cd", "Cd", "Se", "Cd", "Se", "Cd", "Cd", "Se", "Te", "Cd", "Te", "Te", "Cd", "Cd", "Se", "Cd", "Se", "Cd", "Se", "Cd", "Cd", "Te", "Cd", "Te", "Cd", "Te", "Se", "Cd", "Se", "Cd", "Se", "Cd", "Cd", "Te", "Cd", "Te", "Cd", "Te", "Se", "Cd", "Se", "Cd", "Se", "Cd", "Cd", "Te", "Cd", "Te", "Cd", "Te", "Se", "Cd", "Se", "Cd", "Se", "Cd", "Cd", "Cd", "Cd", "Te", "Te", "Te", "Cd", "Cd", "Se", "Se", "Se", "Cd", "Cd", "Cd", "Cd", "Te", "Te", "Te", "Te", "Rh", "Rh", "Rh", "Rh", "Rh", "Rh", "Rh", "Rh", "Rh", "Rh", "Rh", "Rh", "Rh", "Rh", "Rh", "Rh", "Rh", "Rh", "Rh", "Rh", "Rh", "Rh", "Rh", "Rh", "Rh", "Rh", "Rh", "Rh", "Rh", "Rh", "Rh", "Rh", "Rh", "Rh", "Rh", "Rh", "Rh", "Rh", "Rh", "Rh", "Rh", "Rh", "Rh", "Rh", "Rh", "Rh", "Rh", "Rh", "Rh", "Rh", "Rh", "Rh", "Rh", "Rh", "Rh", "Rh", "Rh", "Rh", "Rh", "Rh"], "cartesian_positions_angstrom": [[1.084, 7.033, -17.464], [-1.16, 3.852, -17.469], [-3.767, 3.308, -17.388], [-0.81, 1.247, -17.386], [-7.192, 8.11, -17.29], [-6.787, 5.442, -17.3], [-1.884, 9.086, -17.291], [-4.134, 5.942, -17.292], [-1.498, 6.449, -17.33], [-4.542, 8.599, -17.279], [1.419, 4.433, -17.315], [-4.952, 11.268, -17.283], [-3.438, 10.18, -15.466], [-5.242, 4.361, -15.474], [-2.562, 4.696, -15.487], [-8.336, 6.519, -15.464], [-5.64, 7.024, -15.443], [2.488, 6.206, -15.467], [-6.123, 9.757, -15.425], [-2.965, 7.432, -15.422], [0.087, 2.841, -15.446], [-0.129, 8.044, -15.432], [-0.029, 5.437, -14.706], [-2.279, 2.31, -14.308], [-1.869, 9.038, -13.741], [-7.215, 8.144, -13.689], [-5.015, 11.391, -13.476], [-4.081, 5.886, -13.452], [-0.007, 4.874, -11.444], [-2.133, 3.265, -11.514], [-4.352, 4.817, -11.047], [2.026, 3.286, -11.089], [-2.164, 9.816, -10.991], [-4.594, 10.901, -10.941], [-2.293, 1.622, -9.156], [0.037, 6.095, -9.116], [-2.149, 7.908, -8.959], [-6.788, 7.824, -8.951], [4.393, 6.248, -8.864], [-4.425, 6.3, -8.858], [-4.47, 4.73, -6.696], [-2.232, 9.62, -6.742], [-4.522, 11.027, -6.686], [2.209, 3.267, -6.761], [-0.012, 4.752, -6.766], [-2.232, 3.22, -6.829], [-4.501, 6.213, -4.5], [-2.25, 7.905, -4.5], [-4.501, 12.537, -4.5], [-6.751, 7.905, -4.5], [0.0, 6.213, -4.5], [2.25, 7.905, -4.5], [-4.501, 4.744, -2.25], [-2.25, 9.598, -2.25], [-4.501, 11.068, -2.25], [2.25, 3.273, -2.25], [0.0, 4.744, -2.25], [-2.25, 3.273, -2.25], [-4.501, 6.213, 0.0], [-2.25, 7.905, 0.0], [-4.501, 12.537, 0.0], [-6.751, 7.905, 0.0], [0.0, 6.213, 0.0], [2.25, 7.905, 0.0], [-4.501, 4.744, 2.25], [-2.25, 9.598, 2.25], [-4.501, 11.068, 2.25], [2.25, 3.273, 2.25], [0.0, 4.744, 2.25], [-2.25, 3.273, 2.25], [-4.501, 6.213, 4.5], [-2.25, 7.905, 4.5], [-4.501, 12.537, 4.5], [-6.751, 7.905, 4.5], [0.0, 6.213, 4.5], [2.25, 7.905, 4.5], [-4.524, 4.726, 6.743], [-2.25, 9.526, 6.818], [-4.485, 11.028, 6.694], [2.251, 3.263, 6.756], [0.012, 4.764, 6.75], [-2.251, 3.313, 6.727], [-4.489, 12.589, 8.833], [-0.025, 6.349, 8.916], [-4.434, 6.128, 9.029], [-6.682, 7.86, 8.996], [-2.217, 1.621, 8.974], [-2.307, 7.948, 9.165], [2.352, 3.566, 10.871], [-2.115, 3.342, 11.183], [0.088, 4.86, 11.148], [-4.498, 11.33, 11.154], [-4.503, 4.517, 11.185], [-2.402, 9.547, 11.592], [3.396, 5.966, 13.609], [0.592, 5.409, 13.743], [-4.357, 4.504, 13.832], [-1.456, 2.548, 13.98], [-2.029, 7.588, 13.987], [-7.136, 6.448, 14.024], [-5.177, 9.398, 14.029], [-3.968, 11.2, 15.727], [0.128, 1.22, 15.745], [1.97, 7.041, 15.758], [2.351, 4.386, 15.766], [-3.586, 8.564, 15.856], [-0.976, 9.136, 15.864], [-3.214, 5.97, 15.885], [-6.248, 8.037, 15.894], [-0.239, 3.881, 15.858], [-0.607, 6.487, 15.886], [-2.915, 3.375, 15.882], [-5.808, 5.409, 15.92], [3.508, 5.954, 17.706], [0.906, 5.444, 17.71], [-5.104, 9.666, 17.714], [-1.366, 2.258, 17.716], [-7.4, 6.485, 17.714], [0.522, 8.067, 17.745], [1.26, 2.81, 17.745], [-1.728, 4.912, 17.753], [-2.487, 10.183, 17.753], [-4.351, 4.373, 17.784], [-4.734, 7.007, 17.777], [-2.112, 7.551, 17.772], [-0.98, 9.127, 19.636], [-3.227, 5.967, 19.645], [-5.879, 5.443, 19.66], [-4.001, 11.242, 19.651], [-3.62, 8.607, 19.65], [-6.246, 8.076, 19.64], [0.14, 1.221, 19.63], [2.028, 7.014, 19.644], [2.389, 4.385, 19.638], [-0.23, 3.851, 19.638], [-2.842, 3.32, 19.672], [-0.601, 6.488, 19.673], [-2.494, 10.191, 21.562], [-4.751, 7.022, 21.563], [-7.382, 6.503, 21.567], [3.513, 5.963, 21.619], [-5.129, 9.661, 21.571], [1.266, 2.801, 21.605], [-1.343, 2.264, 21.57], [0.521, 8.064, 21.566], [0.912, 5.425, 21.568], [-1.722, 4.908, 21.566], [-4.356, 4.377, 21.576], [-2.114, 7.55, 21.576], [-3.984, 11.234, 23.529], [-6.246, 8.066, 23.509], [0.137, 1.222, 23.538], [2.016, 7.023, 23.536], [2.388, 4.384, 23.534], [-0.229, 3.859, 23.51], [-2.846, 3.314, 23.459], [-0.985, 9.125, 23.482], [-0.579, 6.485, 23.462], [-3.234, 5.965, 23.461], [-5.883, 5.439, 23.458], [-3.626, 8.614, 23.455]]}}, {"contact_face": "(100)", "contact_strains_percent": [2.4, -3.7], "area_angstrom2": 85.4, "formula": "Cd39Rh83Se20Te22", "electron_barrier_eV": -0.32, "hole_barrier_eV": 1.42, "interface_energy_J_per_m2": 0.93, "rough_electron_barriers_at_the_semiconductors_upper_and_lower_faces_from_the_field_in_its_middle_eV": [-0.4, -0.24], "k_mesh": [4, 2, 1], "largest_force_eV_per_angstrom": 0.1, "relaxation_settled": true, "thickest_mixed_layer_angstrom": 0.0, "contact_atoms": 83, "contact_atoms_over_3.6_angstrom_from_the_semiconductors": 54, "structure_from_the_learned_potential": {"lattice_angstrom": [[4.501, 6.324, 0.0], [-9.002, 6.324, 0.0], [1.562, -0.187, 42.924]], "species": ["Rh", "Rh", "Rh", "Rh", "Rh", "Rh", "Rh", "Rh", "Rh", "Rh", "Rh", "Rh", "Rh", "Rh", "Rh", "Rh", "Rh", "Rh", "Rh", "Rh", "Rh", "Rh", "Rh", "Cd", "Se", "Te", "Te", "Te", "Cd", "Te", "Cd", "Se", "Cd", "Se", "Cd", "Cd", "Se", "Te", "Te", "Te", "Cd", "Cd", "Cd", "Se", "Cd", "Se", "Cd", "Se", "Cd", "Cd", "Te", "Cd", "Te", "Cd", "Te", "Se", "Cd", "Se", "Cd", "Se", "Cd", "Cd", "Te", "Cd", "Te", "Cd", "Te", "Se", "Cd", "Se", "Cd", "Se", "Cd", "Cd", "Te", "Cd", "Te", "Cd", "Te", "Se", "Cd", "Se", "Cd", "Se", "Cd", "Cd", "Cd", "Cd", "Te", "Te", "Te", "Cd", "Se", "Se", "Cd", "Se", "Cd", "Cd", "Cd", "Cd", "Te", "Te", "Te", "Se", "Rh", "Rh", "Rh", "Rh", "Rh", "Rh", "Rh", "Rh", "Rh", "Rh", "Rh", "Rh", "Rh", "Rh", "Rh", "Rh", "Rh", "Rh", "Rh", "Rh", "Rh", "Rh", "Rh", "Rh", "Rh", "Rh", "Rh", "Rh", "Rh", "Rh", "Rh", "Rh", "Rh", "Rh", "Rh", "Rh", "Rh", "Rh", "Rh", "Rh", "Rh", "Rh", "Rh", "Rh", "Rh", "Rh", "Rh", "Rh", "Rh", "Rh", "Rh", "Rh", "Rh", "Rh", "Rh", "Rh", "Rh", "Rh", "Rh", "Rh"], "cartesian_positions_angstrom": [[0.639, 7.465, -17.749], [-1.562, 9.074, -17.735], [-6.847, 6.457, -17.702], [1.434, 3.762, -17.709], [-0.109, 1.698, -17.695], [-3.814, 10.664, -17.701], [-0.862, 5.298, -17.71], [-3.057, 6.93, -17.701], [2.943, 5.904, -17.683], [-4.588, 4.815, -17.686], [-2.376, 3.247, -17.689], [-5.256, 8.54, -17.677], [1.011, 5.528, -15.921], [-1.125, 7.154, -15.911], [-4.9, 6.667, -15.829], [-7.1, 8.277, -15.815], [-5.6, 10.41, -15.758], [-2.686, 5.092, -15.767], [2.237, 7.778, -15.759], [-3.283, 8.782, -15.694], [0.06, 0.124, -15.58], [-0.471, 3.422, -15.549], [-4.597, 3.25, -15.455], [-6.819, 4.889, -15.338], [-2.548, 3.196, -14.18], [-5.212, 8.535, -13.995], [2.635, 5.815, -13.956], [0.507, 1.885, -13.681], [-0.598, 5.57, -13.691], [-1.616, 8.426, -13.67], [-4.467, 5.454, -13.533], [-4.443, 11.178, -11.281], [2.355, 3.379, -11.247], [-0.008, 4.786, -11.228], [-2.24, 3.336, -11.177], [-2.296, 9.753, -11.095], [-4.477, 4.792, -11.041], [-6.804, 7.94, -9.072], [-2.222, 1.534, -9.066], [-2.221, 7.926, -9.003], [-4.477, 12.451, -8.984], [-0.0, 6.224, -8.936], [-4.516, 6.361, -8.826], [-4.491, 4.731, -6.736], [-2.248, 9.599, -6.723], [-4.506, 11.049, -6.732], [2.246, 3.246, -6.756], [-0.008, 4.72, -6.746], [-2.248, 3.226, -6.777], [-4.501, 6.213, -4.5], [-2.25, 7.905, -4.5], [-4.501, 12.537, -4.5], [-6.751, 7.905, -4.5], [0.0, 6.213, -4.5], [2.25, 7.905, -4.5], [-4.501, 4.744, -2.25], [-2.25, 9.598, -2.25], [-4.501, 11.068, -2.25], [2.25, 3.273, -2.25], [0.0, 4.744, -2.25], [-2.25, 3.273, -2.25], [-4.501, 6.213, 0.0], [-2.25, 7.905, 0.0], [-4.501, 12.537, 0.0], [-6.751, 7.905, 0.0], [0.0, 6.213, 0.0], [2.25, 7.905, 0.0], [-4.501, 4.744, 2.25], [-2.25, 9.598, 2.25], [-4.501, 11.068, 2.25], [2.25, 3.273, 2.25], [0.0, 4.744, 2.25], [-2.25, 3.273, 2.25], [-4.501, 6.213, 4.5], [-2.25, 7.905, 4.5], [-4.501, 12.537, 4.5], [-6.751, 7.905, 4.5], [0.0, 6.213, 4.5], [2.25, 7.905, 4.5], [-4.485, 4.712, 6.732], [-2.242, 9.552, 6.778], [-4.517, 11.02, 6.725], [2.219, 3.269, 6.722], [-0.008, 4.756, 6.762], [-2.236, 3.24, 6.749], [-4.419, 6.254, 8.874], [4.375, 6.235, 8.872], [0.051, 6.292, 8.926], [-6.776, 7.767, 8.897], [-2.266, 1.695, 9.117], [-2.207, 7.964, 9.147], [2.19, 3.12, 11.053], [-4.62, 10.988, 11.077], [0.058, 4.704, 11.136], [-2.217, 9.82, 11.257], [-4.49, 4.969, 11.242], [-2.289, 3.455, 11.362], [-4.942, 11.72, 13.547], [-4.814, 6.23, 13.554], [0.881, 4.987, 13.624], [2.122, 7.956, 13.627], [-7.383, 8.048, 13.771], [-1.675, 6.748, 13.866], [-2.273, 10.252, 14.096], [-0.459, 1.246, 15.41], [0.413, 7.044, 15.489], [-7.167, 5.961, 15.488], [-5.576, 8.054, 15.662], [-1.13, 4.898, 15.704], [-4.176, 10.154, 15.698], [-1.869, 8.568, 15.719], [-4.883, 4.382, 15.726], [1.109, 3.342, 15.741], [-3.389, 6.471, 15.784], [2.609, 5.409, 15.785], [-2.682, 2.91, 15.794], [-7.53, 7.773, 17.508], [2.244, 7.294, 17.54], [-4.512, 12.038, 17.539], [-1.468, 6.746, 17.59], [-2.291, 10.472, 17.572], [-0.756, 3.061, 17.573], [0.718, 5.196, 17.582], [-5.303, 6.237, 17.577], [-6.009, 9.895, 17.578], [-0.01, 8.857, 17.607], [-3.77, 8.331, 17.602], [-3.029, 4.673, 17.628], [1.098, 3.341, 19.487], [-5.655, 8.082, 19.468], [-3.415, 6.52, 19.5], [-1.122, 4.893, 19.515], [-0.363, 1.207, 19.473], [-7.162, 5.976, 19.506], [-4.909, 4.394, 19.478], [-2.633, 2.799, 19.476], [2.606, 5.446, 19.45], [-4.146, 10.186, 19.468], [-1.881, 8.599, 19.492], [0.36, 7.03, 19.504], [-7.508, 7.808, 21.389], [-5.259, 6.22, 21.396], [-3.026, 4.655, 21.394], [-0.757, 3.06, 21.404], [-4.521, 12.03, 21.399], [-2.272, 10.458, 21.413], [-0.006, 8.864, 21.407], [2.255, 7.27, 21.39], [-6.024, 9.926, 21.437], [-3.795, 8.359, 21.408], [-1.542, 6.773, 21.387], [0.729, 5.181, 21.418], [-7.142, 5.977, 23.344], [-4.881, 4.4, 23.354], [-2.624, 2.79, 23.294], [-0.396, 1.226, 23.319], [-4.136, 10.183, 23.315], [-1.889, 8.622, 23.297], [0.35, 7.017, 23.307], [2.611, 5.428, 23.332], [-5.649, 8.079, 23.328], [-3.381, 6.504, 23.326], [-1.17, 4.923, 23.298], [1.109, 3.315, 23.328]]}, "structure_relaxed_in_r2scan": {"lattice_angstrom": [[4.501, 6.324, 0.0], [-9.002, 6.324, 0.0], [1.58, -0.198, 42.913]], "species": ["Rh", "Rh", "Rh", "Rh", "Rh", "Rh", "Rh", "Rh", "Rh", "Rh", "Rh", "Rh", "Rh", "Rh", "Rh", "Rh", "Rh", "Rh", "Rh", "Rh", "Rh", "Rh", "Rh", "Cd", "Se", "Te", "Te", "Te", "Cd", "Te", "Cd", "Se", "Cd", "Se", "Cd", "Cd", "Se", "Te", "Te", "Te", "Cd", "Cd", "Cd", "Se", "Cd", "Se", "Cd", "Se", "Cd", "Cd", "Te", "Cd", "Te", "Cd", "Te", "Se", "Cd", "Se", "Cd", "Se", "Cd", "Cd", "Te", "Cd", "Te", "Cd", "Te", "Se", "Cd", "Se", "Cd", "Se", "Cd", "Cd", "Te", "Cd", "Te", "Cd", "Te", "Se", "Cd", "Se", "Cd", "Se", "Cd", "Cd", "Cd", "Cd", "Te", "Te", "Te", "Cd", "Se", "Se", "Cd", "Se", "Cd", "Cd", "Cd", "Cd", "Te", "Te", "Te", "Se", "Rh", "Rh", "Rh", "Rh", "Rh", "Rh", "Rh", "Rh", "Rh", "Rh", "Rh", "Rh", "Rh", "Rh", "Rh", "Rh", "Rh", "Rh", "Rh", "Rh", "Rh", "Rh", "Rh", "Rh", "Rh", "Rh", "Rh", "Rh", "Rh", "Rh", "Rh", "Rh", "Rh", "Rh", "Rh", "Rh", "Rh", "Rh", "Rh", "Rh", "Rh", "Rh", "Rh", "Rh", "Rh", "Rh", "Rh", "Rh", "Rh", "Rh", "Rh", "Rh", "Rh", "Rh", "Rh", "Rh", "Rh", "Rh", "Rh", "Rh"], "cartesian_positions_angstrom": [[0.621, 7.477, -17.716], [-1.579, 9.086, -17.685], [-6.859, 6.44, -17.687], [1.395, 3.784, -17.676], [-0.116, 1.71, -17.663], [-3.829, 10.681, -17.677], [-0.863, 5.329, -17.689], [-3.076, 6.936, -17.682], [2.922, 5.918, -17.662], [-4.614, 4.849, -17.676], [-2.405, 3.269, -17.654], [-5.298, 8.55, -17.659], [0.984, 5.603, -15.871], [-1.173, 7.166, -15.852], [-4.921, 6.673, -15.805], [-7.12, 8.271, -15.803], [-5.667, 10.404, -15.766], [-2.709, 5.137, -15.715], [2.365, 7.769, -15.789], [-3.386, 8.786, -15.735], [0.116, 0.035, -15.619], [-0.436, 3.471, -15.524], [-4.367, 3.099, -15.643], [-6.707, 4.8, -15.36], [-2.456, 3.234, -14.159], [-5.251, 8.535, -13.984], [2.66, 5.834, -13.96], [0.495, 1.863, -13.648], [-0.606, 5.638, -13.651], [-1.595, 8.608, -13.758], [-4.372, 5.483, -13.521], [-4.474, 11.121, -11.223], [2.279, 3.346, -11.36], [-0.046, 4.793, -11.183], [-2.208, 3.25, -11.244], [-2.294, 9.752, -11.068], [-4.451, 4.734, -11.034], [-6.809, 7.937, -9.094], [-2.224, 1.514, -9.053], [-2.23, 7.901, -8.978], [-4.471, 12.428, -8.971], [-0.005, 6.204, -8.921], [-4.537, 6.328, -8.87], [-4.493, 4.735, -6.727], [-2.248, 9.609, -6.74], [-4.51, 11.038, -6.699], [2.246, 3.234, -6.792], [-0.006, 4.708, -6.72], [-2.256, 3.232, -6.802], [-4.501, 6.213, -4.5], [-2.25, 7.905, -4.5], [-4.501, 12.537, -4.5], [-6.751, 7.905, -4.5], [0.0, 6.213, -4.5], [2.25, 7.905, -4.5], [-4.501, 4.744, -2.25], [-2.25, 9.598, -2.25], [-4.501, 11.068, -2.25], [2.25, 3.273, -2.25], [0.0, 4.744, -2.25], [-2.25, 3.273, -2.25], [-4.501, 6.213, 0.0], [-2.25, 7.905, 0.0], [-4.501, 12.537, 0.0], [-6.751, 7.905, 0.0], [0.0, 6.213, 0.0], [2.25, 7.905, 0.0], [-4.501, 4.744, 2.25], [-2.25, 9.598, 2.25], [-4.501, 11.068, 2.25], [2.25, 3.273, 2.25], [0.0, 4.744, 2.25], [-2.25, 3.273, 2.25], [-4.501, 6.213, 4.5], [-2.25, 7.905, 4.5], [-4.501, 12.537, 4.5], [-6.751, 7.905, 4.5], [0.0, 6.213, 4.5], [2.25, 7.905, 4.5], [-4.476, 4.704, 6.708], [-2.243, 9.566, 6.794], [-4.518, 11.022, 6.711], [2.219, 3.273, 6.744], [-0.002, 4.76, 6.745], [-2.223, 3.235, 6.779], [-4.408, 6.226, 8.874], [4.37, 6.214, 8.895], [0.07, 6.284, 8.939], [-6.769, 7.744, 8.88], [-2.251, 1.701, 9.135], [-2.201, 7.956, 9.128], [2.2, 3.062, 11.094], [-4.613, 10.94, 11.05], [0.08, 4.664, 11.078], [-2.203, 9.784, 11.295], [-4.486, 4.945, 11.21], [-2.267, 3.455, 11.467], [-4.926, 11.708, 13.531], [-4.816, 6.227, 13.539], [0.847, 4.998, 13.606], [2.136, 7.888, 13.63], [-7.376, 8.066, 13.764], [-1.677, 6.74, 13.866], [-2.255, 10.262, 14.099], [-0.446, 1.248, 15.47], [0.382, 7.042, 15.567], [-7.161, 5.977, 15.469], [-5.568, 8.063, 15.637], [-1.132, 4.885, 15.672], [-4.177, 10.163, 15.671], [-1.879, 8.574, 15.732], [-4.878, 4.383, 15.712], [1.101, 3.359, 15.707], [-3.405, 6.485, 15.76], [2.604, 5.423, 15.741], [-2.688, 2.918, 15.739], [-7.534, 7.776, 17.505], [2.238, 7.298, 17.53], [-4.521, 12.034, 17.542], [-1.483, 6.756, 17.584], [-2.292, 10.474, 17.571], [-0.774, 3.082, 17.562], [0.728, 5.185, 17.57], [-5.292, 6.237, 17.575], [-6.01, 9.908, 17.564], [-0.01, 8.874, 17.605], [-3.79, 8.34, 17.596], [-3.03, 4.671, 17.61], [1.095, 3.331, 19.474], [-5.668, 8.083, 19.462], [-3.41, 6.519, 19.497], [-1.12, 4.905, 19.503], [-0.372, 1.206, 19.469], [-7.164, 5.979, 19.495], [-4.909, 4.402, 19.489], [-2.628, 2.804, 19.478], [2.593, 5.45, 19.46], [-4.151, 10.193, 19.478], [-1.884, 8.608, 19.485], [0.36, 7.032, 19.492], [-7.522, 7.81, 21.402], [-5.27, 6.239, 21.413], [-3.026, 4.662, 21.399], [-0.756, 3.064, 21.401], [-4.53, 12.032, 21.41], [-2.273, 10.463, 21.416], [-0.006, 8.869, 21.412], [2.247, 7.275, 21.396], [-6.021, 9.918, 21.42], [-3.784, 8.355, 21.405], [-1.533, 6.778, 21.397], [0.722, 5.185, 21.422], [-7.147, 5.98, 23.342], [-4.886, 4.393, 23.35], [-2.631, 2.798, 23.296], [-0.414, 1.236, 23.341], [-4.14, 10.188, 23.32], [-1.902, 8.622, 23.314], [0.349, 7.024, 23.315], [2.613, 5.43, 23.338], [-5.652, 8.092, 23.34], [-3.384, 6.508, 23.331], [-1.164, 4.913, 23.314], [1.104, 3.319, 23.335]]}}], "notes_on_the_results": {"notes": ["at electron barriers under 0.14 eV the Fermi level is inside r²SCAN's own conduction band, whose electrons may hold the barrier up", "the search could add or remove atoms at the chemical potentials given, as if from a reservoir, and the interface energy includes what that gained; had the two crystals been their only source, with pure elements left over or the alloy's proportions shifted, the same cells would give 1.02 J/m², or less if those elements reacted in turn"]}, "run_times": ["structure search with the learned potential PET-MAD, 8 runs (106 to 164 atoms): 532 to 994 s each on 16 vCPUs (AMD EPYC, Intel Xeon).", "r²SCAN relaxation in our DFT code, 3 runs (161 to 164 atoms): 550 to 795 s each on 16 vCPUs (Intel Xeon).", "r²SCAN single point in our DFT code (161 atoms): 400 s on 60 vCPUs (AMD EPYC).", "r²SCAN single point in our DFT code, 2 runs (161 to 164 atoms): 144 to 229 s each on 60 vCPUs (Intel Xeon)."]}